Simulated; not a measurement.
{"property": "core-level binding energies and their shifts (XPS)", "surface": "hydroxylated monoclinic HfO₂(-111), with 2.3 terminal OH and 2.3 bridging OH per nm²", "species": "SiH3(NiPr2) ((diisopropylamino)silane), adsorbed whole. Its Si is bonded to 1 O of the surface; 2 of its H are each bonded to 1 Hf of the surface. It accepts 1 hydrogen bond.", "structure_from": "r²SCAN+rVV10 in our DFT code relaxed it, after a search with a learned potential. It's the lowest structure found in which the adsorbate stays whole, and its reactions, which may lead lower, weren't searched for. In that functional it lies at -1.08 eV from the clean slab and the free adsorbate.", "series": ["Core levels after adsorption of the monoaminosilanes on hydroxylated monoclinic HfO₂(-111), with 2.3 terminal OH and 2.3 bridging OH per nm², changing the amino group", "Core levels after adsorption of SiH3(NiPr2) on hydroxylated crystalline oxides, changing the oxide", "Core levels after adsorption of SiH3(NiPr2) on hydroxylated HfO₂, changing its form and face", "Core levels after adsorption of SiH3(NiPr2) on the metals, nitrides and oxides that meet in selective deposition, changing the surface", "Core levels after adsorption of SiH3(NiPr2) on monoclinic HfO₂(-111), changing how the surface is ended"], "slab": "The slab was cut from the bulk crystal, with 3 trilayers, of which the lowest is held. Water was split on it, at places that were sought with the learned potential PET-MAD and ranked in r²SCAN+rVV10. Its back has the same ending, which is held too. Here its cell has 29 H, 78 O, 36 Hf, Si, 6 C and N in all, on 1.31 nm², which makes 0.76 of the added species per nm². A terminal OH can lean over to bridge two Hf at almost no change of energy, so an adsorbate can move it. On the like face of ZrO₂ every OH is bridging.", "definition": "A binding energy is the energy that takes one electron out of that atom's core shell, with the other electrons relaxed and the nuclei held, as in the main line of an X-ray photoelectron spectrum (XPS). It counts from the clean face's vacuum level, with the substrate's own lines held where they are on the clean face, as spectra are aligned in practice. A measured spectrum counts from the sample's Fermi level, and so lies several eV lower, so it's the distances between the lines here, the substrate's included, that compare with one. A shift is this line less the other, so that a positive one is a higher binding energy. Its initial-state part is the change in the depth of the shell's Kohn–Sham level without a hole, and its final-state part is the rest, which is negative where the hole is better screened. Satellites, multiplets and vibrations are left out.", "method": "Plane-wave PAW DFT in VASP 6.6.1, in r²SCAN, HSE06 and PBEsol, all on that one structure, with a cutoff of 450 eV, real-space projectors, Gaussian smearing of 0.05 eV, the Γ point, and the Coulomb kernel cut off across the vacuum. The PAW files are H, O, Hf_sv_GW, Si_GW, C and N_GW. Each energy is the difference of two self-consistent total energies, with and without the hole (ΔSCF). The hole is spherical and has no spin, and the rest of the core is frozen. The runs have no spin. The electron leaves the slab. Our own classical correction turns the thin slab, with a hole in every cell, into a thick solid with one hole. It treats the hole as a charge in a layered dielectric (after Komsa and Pasquarello, Phys. Rev. Lett. 110, 095505, 2013), whose permittivity is the slab's own answer to a field in r²SCAN. With a hole the bands' fillings are held, with few or no empty bands, so VASP's warnings of too few bands and of their order are expected. The energy is minimised until a step gains under 3 meV, or for at most 16 steps (twice, if those still gain over 30), in PBEsol from the ground state's orbitals, and then in each other functional from the last one's. That aims at the state which grows out of the ground state, though where the hole pulls an empty level down, electrons can drift into it. Charges are Bader's, from critic2, and count the hole's own. They're only a rough guide to a shift, since a hole makes its atom's basin swell, and the border between two atoms of one element moves easily. So a species' gain of Bader electrons overstates what the hole draws from the slab, most of all where its atom is bonded to the surface. A bond here is a distance within about 0.4 Å of the sum of two covalent radii.", "scale": "The calculation gives only differences, so each functional is made to match one measured line of each element, which no shift depends on: Si 2p3/2 at 107.1 eV in SiH4 gas (our estimate from the 107.3 eV that Ozaki et al., 2016 give for Si 2p, which we take for the doublet's centre); N 1s at 405.52 eV in NH3 gas (as given by Jana and Herbert, 2023); C 1s at 290.84 eV in CH4 gas (as given by Wang and Chong, 2025); O 1s at 539.9 eV in H2O gas (as given by Ozaki et al., 2016); Hf 4f7/2 at 14.2 eV from the Fermi level in hafnium (as given by the X-Ray Data Booklet), with HSE06 made to match r²SCAN on HfCl4 gas instead. ", "known_errors": "Our lab check was on OH, water and small molecules on oxides, half of them on TiO₂. r²SCAN missed 14 measured shifts between two lines of one element in one sample by 0.30 eV on average, or 11% of their mean size (HSE06 by 0.31 eV and PBEsol by 0.29 eV), and by 1.1 at most, and had the right sign in 14 of the 14 of 0.2 eV or more. It missed 4 distances between lines of unlike elements by 0.34 eV on average, or 0.16% (HSE06 by 0.26 eV and PBEsol by 0.53 eV), and by 0.5 at most. That met our own marks. It had no case like this one, with such a species on this sort of substrate, so these values' errors may be larger. A transition metal's own line in a compound is less sure: r²SCAN missed 6 measured shifts of Ti, Cr, Fe and Co between gases by 0.45 eV on average, or 18% (HSE06 by 0.30 eV). The scale of Hf is set in a metallic crystal, and carries over to other materials less well. On such scales r²SCAN's binding energies of gases were off from measurements by -0.1 to +0.1 eV for Sn, -1.2 to -0.3 eV for Ti, -1.1 to -0.3 eV for Cr, +0.3 to +0.4 eV for Fe and +0.2 to +0.9 eV for Co (at most 0.3%), and no other element was tested. A distance between such a line and another element's has that error too, and shifts between like compounds should be surer. On the molecules by which we chose the PAW files, r²SCAN's shifts differed on average from those of all-electron PySCF, whose whole core relaxes, by 0.18 eV for Si (7%; 6 molecules; 0.11 eV in the final-state part alone), 0.04 eV for N (1%; 8 molecules; 0.02 eV in the final-state part alone), 0.05 eV for C (1%; 10 molecules; 0.03 eV in the final-state part alone), 0.03 eV for O (2%; 8 molecules; 0.05 eV in the final-state part alone) and 0.04 eV for Hf (2%; 3 molecules; 0.25 eV in the final-state part alone). In tests on a few insulators and semiconductors, a line moved by 0.03 eV on average and 0.16 at most with the holes twice as far apart, at the same coverage (21 holes, in PBEsol); by 0.03 eV on average and 0.10 at most with a thicker slab (9 holes, in PBEsol); by 0.01 eV on average and 0.08 at most with a finer k-mesh (15 holes, in PBEsol); by 0.03 eV on average and 0.13 at most with a cutoff of 600 eV and exact projectors (9 holes, in r²SCAN). Between our thin slabs of one compound, the distance of the substrate's own lines from each other varies by up to about 0.4 eV (0.7 in SrTiO₃). No shift of a surface species from a free molecule was checked against measurements, and such a one also has the error of the face's vacuum level. The lines are for this coverage, and include the field of the species in the other cells. In three PBEsol tests outside metals, a quarter of the coverage moved a line by 0.14 to 0.37 eV, or 14 to 27% of the species' change to the vacuum level. A line also depends on its structure: bonds 0.02 Å shorter moved one molecule's Hf 4f by 0.22 eV.", "substrate": {"about": "Its own lines are of a hole on one atom near the clean slab's middle, which is only 5 Å under its outermost atoms, moved by their initial-state shifts to the mean of that element's atoms there.", "binding_energy_eV": {"Hf 4f7/2": {"r²SCAN": 21.33, "HSE06": 21.31, "PBEsol": 20.97}, "O 1s": {"r²SCAN": 535.2, "HSE06": 535.2, "PBEsol": 535.35}}, "standard_deviation_of_those_atoms'_levels_in_r²SCAN_eV": {"Hf": 0.05, "O": 0.21}, "electronic_permittivity_in_the_slab's_middle_in_r²SCAN": 4.5, "change_of_the_vacuum_level_from_the_clean_face's_in_r²SCAN_eV": -0.29}, "lines": [{"line": "Si 2p3/2", "atom": "Si1", "which_is": "Si in SiH3(NiPr2), bonded to 3 H and N, and to O of the surface", "atoms_like_it_with_itself": 1, "bond_lengths_ang": {"H": [1.47, 1.6, 1.71], "N": [1.76], "surface O": [1.72]}, "height_over_the_clean_face's_outermost_heavy_atom_ang": 0.5, "binding_energy_eV": {"r²SCAN": 105.89, "HSE06": 105.98, "PBEsol": 105.78}, "shifts": [{"from": "free SiH3(NiPr2)'s Si bonded to 3 H and N", "eV": {"r²SCAN": -0.52, "HSE06": -0.46, "PBEsol": -0.61}, "initial-state_part_in_r²SCAN_eV": 1.0, "final-state_part_in_r²SCAN_eV": -1.52}], "in_r²SCAN": {"bader_charge_without_and_with_the_hole_e": [2.87, 2.35], "species'_gain_of_bader_electrons_with_the_hole": 0.33, "correction_for_the_hole's_images_already_included_eV": 2.69}}, {"line": "N 1s", "atom": "N2", "which_is": "N in SiH3(NiPr2), bonded to 2 C and Si", "atoms_like_it_with_itself": 1, "bond_lengths_ang": {"C": [1.49, 1.49], "Si": [1.76]}, "hydrogen_bonds": ["accepted from O, 1.67 Å from the H"], "height_over_the_clean_face's_outermost_heavy_atom_ang": 1.8, "binding_energy_eV": {"r²SCAN": 402.96, "HSE06": 403.04, "PBEsol": 403.14}, "shifts": [{"from": "free SiH3(NiPr2)'s N bonded to 2 C and Si", "eV": {"r²SCAN": -0.67, "HSE06": -0.62, "PBEsol": -0.67}, "initial-state_part_in_r²SCAN_eV": 0.54, "final-state_part_in_r²SCAN_eV": -1.21}], "in_r²SCAN": {"bader_charge_without_and_with_the_hole_e": [-1.5, -1.32], "species'_gain_of_bader_electrons_with_the_hole": 0.2, "correction_for_the_hole's_images_already_included_eV": 2.87}}, {"line": "C 1s", "atom": "C3", "which_is": "C in SiH3(NiPr2), bonded to H, N and 2 C", "atoms_like_it_with_itself": 2, "bond_lengths_ang": {"H": [1.09], "N": [1.49], "C": [1.52, 1.53]}, "height_over_the_clean_face's_outermost_heavy_atom_ang": 2.4, "binding_energy_eV": {"r²SCAN": 290.54, "HSE06": 290.62, "PBEsol": 290.59}, "shifts": [{"from": "free SiH3(NiPr2)'s C bonded to H, N and 2 C", "eV": {"r²SCAN": -0.82, "HSE06": -0.79, "PBEsol": -0.84}, "initial-state_part_in_r²SCAN_eV": 0.17, "final-state_part_in_r²SCAN_eV": -0.99}], "in_r²SCAN": {"bader_charge_without_and_with_the_hole_e": [0.38, -0.71], "species'_gain_of_bader_electrons_with_the_hole": 0.14, "correction_for_the_hole's_images_already_included_eV": 2.96}}, {"line": "C 1s", "atom": "C4", "which_is": "C in SiH3(NiPr2), bonded to 3 H and C", "atoms_like_it_with_itself": 4, "bond_lengths_ang": {"H": [1.09, 1.09, 1.09], "C": [1.53]}, "height_over_the_clean_face's_outermost_heavy_atom_ang": 3.1, "binding_energy_eV": {"r²SCAN": 289.53, "HSE06": 289.56, "PBEsol": 289.54}, "shifts": [{"from": "free SiH3(NiPr2)'s C bonded to 3 H and C", "eV": {"r²SCAN": -0.77, "HSE06": -0.75, "PBEsol": -0.79}, "initial-state_part_in_r²SCAN_eV": 0.1, "final-state_part_in_r²SCAN_eV": -0.87}], "in_r²SCAN": {"bader_charge_without_and_with_the_hole_e": [0.09, -1.1], "species'_gain_of_bader_electrons_with_the_hole": 0.13, "range_of_the_like_atoms'_initial-state_shifts_from_this_one_eV": [-0.07, 0.1], "correction_for_the_hole's_images_already_included_eV": 3.04}}, {"line": "O 1s", "atom": "O5", "which_is": "surface O bonded to 3 Hf, and to Si of the species", "atoms_like_it_with_itself": 1, "bond_lengths_ang": {"Hf": [2.25, 2.29, 2.39], "species Si": [1.72]}, "height_over_the_clean_face's_outermost_heavy_atom_ang": -1.1, "binding_energy_eV": {"r²SCAN": 535.97, "HSE06": 535.96, "PBEsol": 536.04}, "shifts": [{"from": "the substrate's own line", "eV": {"r²SCAN": 0.76, "HSE06": 0.76, "PBEsol": 0.69}, "initial-state_part_in_r²SCAN_eV": 0.48, "final-state_part_in_r²SCAN_eV": 0.28}], "in_r²SCAN": {"bader_charge_without_and_with_the_hole_e": [-1.51, -0.92], "correction_for_the_hole's_images_already_included_eV": 2.52}}, {"line": "Hf 4f7/2", "atom": "Hf6", "which_is": "surface Hf bonded to 6 O and H", "atoms_like_it_with_itself": 2, "bond_lengths_ang": {"O": [2.0, 2.07, 2.14, 2.15, 2.18, 2.29], "H": [2.06]}, "height_over_the_clean_face's_outermost_heavy_atom_ang": -1.6, "binding_energy_eV": {"r²SCAN": 21.38, "HSE06": 21.37, "PBEsol": 21.01}, "shifts": [{"from": "the substrate's own line", "eV": {"r²SCAN": 0.05, "HSE06": 0.06, "PBEsol": 0.04}, "initial-state_part_in_r²SCAN_eV": 0.04, "final-state_part_in_r²SCAN_eV": 0.01}], "in_r²SCAN": {"bader_charge_without_and_with_the_hole_e": [2.61, 2.71], "range_of_the_like_atoms'_initial-state_shifts_from_this_one_eV": [0.0, 0.05], "correction_for_the_hole's_images_already_included_eV": 2.45}}], "agreement_of_the_functionals": {"shifts_whose_sign_they_agree_on": 5, "shifts_whose_sign_they_disagree_on": 0, "other_shifts_within_0.1_eV_of_zero_in_one_or_more": 1, "their_mean_span": "0.06 eV, or 11% of the shifts' mean size"}, "clean_face's_top_atoms'_binding_energies_in_r²SCAN_eV": ["O bonded to H and Hf, 0.0 Å deep: 535.96", "Hf bonded to 7 O, 1.9 Å deep: 21.28", "Hf bonded to 7 O, 2.2 Å deep: 21.59", "O bonded to H and 2 Hf, 0.6 Å deep: 536.22", "O bonded to 3 Hf, 1.3 Å deep: 534.75", "O bonded to 3 Hf, 1.2 Å deep: 535.15", "Hf bonded to 6 O, 1.9 Å deep: 21.52", "O bonded to 4 Hf, 2.8 Å deep: 535.51", "O bonded to 3 Hf, 2.0 Å deep: 534.75", "O bonded to 3 Hf, 1.7 Å deep: 535.11", "O bonded to 3 Hf, 3.2 Å deep: 535.19"], "structure": {"about": "In Å, with z along the outward normal. The atoms with lines are numbered, and the rest of the species and the slab's nearest atoms follow.", "cell_ang": [[11.87, 0.0, 0.0], [-4.945, 11.033, 0.0], [0.0, 0.0, 25.0]], "atoms": ["Si1 0.00 0.00 0.00", "N2 -1.18 0.06 1.30", "C3 -1.56 1.38 1.87", "C4 0.14 -1.63 2.64", "O5 -0.48 0.13 -1.65", "Hf6 0.43 2.18 -2.10", "H -0.08 -1.59 -0.21", "H 1.40 -0.04 0.45", "H 0.04 1.70 -0.14", "C -0.54 1.89 2.88", "C -2.98 1.38 2.45", "C -1.23 -1.07 2.27", "C -2.17 -2.18 1.79", "H -0.48 1.23 3.75", "H 0.45 1.94 2.43", "H -0.81 2.89 3.23", "H -1.57 2.08 1.03", "H -3.06 0.78 3.35", "H -3.69 1.01 1.72", "H -3.25 2.40 2.71", "H -1.66 -0.66 3.18", "H -1.82 -2.61 0.84", "H -3.18 -1.79 1.63", "H -2.22 -2.98 2.53", "H 0.81 -0.84 2.98", "H 0.03 -2.35 3.46", "H 0.62 -2.15 1.81", "H -2.43 -0.05 0.19", "O 1.65 3.72 -2.50", "O 1.33 1.09 -3.62", "O -1.39 2.08 -3.24", "O 2.24 1.40 -1.25", "Hf -0.10 -1.97 -2.36", "O -0.68 4.01 -1.68", "Hf -2.70 0.53 -2.44", "H -3.71 -1.56 -0.78", "O -3.07 -0.03 -0.58", "H 2.71 2.12 -0.76", "O -2.13 -1.40 -3.10", "O -1.36 -3.50 -1.67", "O 1.90 -1.32 -2.23", "O -4.20 -2.34 -1.17", "O 0.99 -3.72 -2.48", "Hf 3.11 0.28 -2.76", "Hf 0.54 5.54 -2.44", "Hf -2.47 3.96 -2.73", "O 2.70 -3.77 -0.51", "O 0.28 2.70 -5.59", "O -0.06 -2.10 -4.37"]}, "run_times": ["the ground state of a slab in VASP, in PBEsol and then r²SCAN and then HSE06, with its answer to a field (151 atoms): 4,733 s on 16 vCPUs (AMD EPYC).", "a core hole of a slab in VASP, in PBEsol and then r²SCAN and then HSE06, 6 runs (151 atoms): 2,092 to 3,132 s each on 16 vCPUs (AMD EPYC, Intel Xeon)."]}